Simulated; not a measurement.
{"formula": "Li2Cr2PaO7", "space_group": "Cm", "property": "orbital make-up of the electronic states", "method": {"name": "r²SCAN+U (U = 1 eV on Cr), with Löwdin's projections of the states", "program": "our DFT code", "known_error": "In our tests on eleven compounds of Cr to Ni, VASP's U, which acts on other orbitals than our DFT code's, gave the d states 1 to 9 points more of the valence edge, in one made the lowest empty state another band's, and moved the d states' centre up by up to 0.4 eV and the anion's p down by up to 0.6 in the five where those were compared, while another choice of orbitals often changes a share by 10 to 60% of itself."}, "notes": ["Our DFT code projects the states on free atoms' orbitals, made orthogonal by Löwdin's method, and our own script averages over energy, so counts and shares are approximate.", "A shell's centre is the mean energy of the middle 80% of its filled states, over all its element's atoms, and its marks are the means around their 10% and 90% points. Its count includes its share of the bonds, so a formally empty shell has one too.", "What a shell has below the lowest energy that is counted, as in the 2s bands of N, O and F, is left out, so its count can be short.", "Energies are from the valence-band top, and states are counted down to −12 eV. A shell may have gaps between its marks, so its centre is a mean and needn't be a level. Weight in a distant band can pull a mark far out, and the centre too.", "The U lowers the filled states of the shell that it acts on and raises the empty ones, so these figures depend on its size.", "In reality the 5f states of Pa are much changed by spin–orbit coupling and by correlation, which are left out, so their figures are only a rough guide.", "The shares of the highest filled and the lowest empty state are means over any states that are degenerate with them. Those within 0.3 eV can differ, since a flatter band nearby can outweigh that state.", "The rest of the states lies in shells that aren't named, such as most elements' outer s, or in no orbital, as between the atoms. Most metals' empty p shells aren't projected on, so their neighbours' counts and shares take in part of that weight.", "The d shell of Pa is wide enough to take in part of the neighbours' states, so its weight in the filled states can be too high.", "The remaining notes are on the crystal's structure and ground state.", "Few compounds of Pa have been made, so a missing competing phase is likelier than usual.", "In our tests on oxides, the gap in r²SCAN with a U missed measured ones by 0.5 eV on average, and was about as often too wide as too narrow.", "r²SCAN+U can choose the wrong magnetic order, or give one to a crystal that really has none.", "With a U, an order of the d orbitals can distort a crystal far more than it really does."], "caution": "The crystal's structure or ground state is in some doubt; see the notes after the results.", "values": {"filled_shells": {"Cr 3d": {"electrons_per_atom": 4.0, "centre_eV": -3.27, "lower_mark_eV": -6.0, "upper_mark_eV": -0.6}, "Pa 6d": {"electrons_per_atom": 1.6, "centre_eV": -4.45, "lower_mark_eV": -5.8, "upper_mark_eV": -2.6}, "Pa 5f": {"electrons_per_atom": 1.5, "centre_eV": -3.01, "lower_mark_eV": -4.6, "upper_mark_eV": -1.7}, "O 2p": {"electrons_per_atom": 4.9, "centre_eV": -3.7, "lower_mark_eV": -5.8, "upper_mark_eV": -1.9}}, "shares_within_0.3_eV_of_the_valence_band_top_percent": {"Cr 3d": 50, "O 2p": 46, "Pa 5f": 1, "the rest": 3}, "shares_within_0.3_eV_of_the_conduction_band_bottom_percent": {"Cr 3d": 54, "O 2p": 37, "Pa 5f": 3, "Pa 6d": 1, "the rest": 5}, "shares_of_the_highest_filled_state_percent": {"O 2p": 50, "Cr 3d": 47, "Pa 5f": 1, "the rest": 2}, "shares_of_the_lowest_empty_state_percent": {"Cr 3d": 59, "O 2p": 30, "Pa 5f": 4, "Pa 6d": 1, "the rest": 7}, "other_spins_edge_below_the_valence_band_top_eV": 1.69, "other_spins_edge_above_the_conduction_band_bottom_eV": 1.81, "top_and_bottom_have_opposite_spins": false}, "structure": {"cell": {"a": 9.89, "b": 3.803, "c": 6.998, "beta": 95.23}, "sites": [["Li", "2a", 0, 0, 0], ["Li", "2a", 0.0465, 0, 0.4979], ["Cr", "2a", 0.3332, 0, 0.7001], ["Cr", "2a", 0.6367, 0, 0.8251], ["Pa", "2a", 0.318, 0, 0.1931], ["O", "2a", 0.1602, 0, 0.8436], ["O", "2a", 0.2359, 0, 0.4451], ["O", "2a", 0.4441, 0, 0.9497], ["O", "2a", 0.511, 0, 0.6094], ["O", "2a", 0.6952, 0, 0.0922], ["O", "2a", 0.8003, 0, 0.7253], ["O", "2a", 0.9365, 0, 0.255]], "relaxed_in": "r²SCAN+U (U = 1 eV on Cr)", "starting_structure": "a calculated one from the Alexandria database"}, "ground_state": {"method": "r²SCAN+U", "program": "our DFT code", "energy_above_hull_meV_per_atom": 122, "magnetic_order": "ferromagnetic", "kind_of_order_is_decided_in_this_method": false}, "notes_on_the_results": {"notes": ["The remaining notes are on the crystal's structure and ground state.", "The crystal's relaxation moved far from the starting structure.", "The crystal's relaxation began in space group Imm2 with 12 atoms in the primitive cell, and didn't keep that symmetry.", "The magnetic order is undecided, since no other order was obtained on this structure.", "The electrons with a U may settle in several states, and this is the lowest that a search found in this cell."]}, "run_times": {"this_property": ["Our DFT code, r²SCAN+U single point with density of states (12 atoms, 240 k-points, 1,408-point k-mesh for the density of states, spin-polarised): 3.5 min on 16 vCPUs (Intel Xeon)."]}}